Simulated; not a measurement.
{"formula": "RbTiI3", "space_group": "C2/m", "property": "effective masses", "method": {"name": "r²SCAN+U+rVV10 without spin–orbit coupling or phonons, as the bare bands' conductivity masses, averaged over each edge's carriers at 300 K", "program": "The DFT code and BoltzTraP2 26.3.1"}, "notes": ["A carrier's mass is the harmonic mean over directions.", "The distance to the next band is the least at one k-point, among the states within 0.1 eV of the edge.", "The masses are averaged over magnetic domains.", "The moments are held in their order, which a real crystal may have lost at 300 K. Another order, even of nearly the same energy, can halve or double a heavy mass.", "These masses can depend strongly on the U, and with the same U two codes differed by a quarter in one of our tests. Real carriers in such a crystal may hop as small polarons, which are left out.", "The remaining notes are on the crystal's structure and ground state.", "In our tests on five chlorides and bromides, the gap in r²SCAN with a U was up to 1.5 eV too narrow.", "r²SCAN+U+rVV10 can choose the wrong magnetic order, or give one to a crystal that really has none.", "With a U, an order of the d orbitals can distort a crystal far more than it really does."], "caution": "Some of these results are doubtful; see the notes after them.", "values": {"electron_mass_mₑ": 33, "electron_masses_by_direction_mₑ": {"at 13° from c": 24, "at 13° from the normal to the bc plane": 36, "along b": 46}, "electron_density_of_states_mass_mₑ": 13, "effective_density_of_conduction_states_at_300_K_per_cm3": 1.1e+21, "distance_to_the_next_conduction_band_of_its_spin_eV": 0.02, "hole_mass_mₑ": 6.3, "hole_masses_by_direction_mₑ": {"at 2° from the normal to the bc plane": 3.7, "at 2° from c": 9.2, "along b": 10}, "hole_density_of_states_mass_mₑ": 4.9, "effective_density_of_valence_states_at_300_K_per_cm3": 2.7e+20, "distance_to_the_next_valence_band_of_its_spin_eV": 0.04}, "structure": {"cell": {"a": 13.856, "b": 8.076, "c": 7.084, "beta": 99.97}, "sites": [["Rb", "4i", 0.3396, 0, 0.2645], ["Ti", "2a", 0, 0, 0], ["Ti", "2c", 0, 0, 0.5], ["I", "4i", 0.1705, 0, 0.8106], ["I", "8j", 0.086, 0.2498, 0.2818]], "relaxed_in": "r²SCAN+U+rVV10 (U = 1.4 eV on Ti)", "starting_structure": "a calculated one from the Alexandria database"}, "ground_state": {"method": "r²SCAN+U+rVV10", "program": "dft", "energy_above_hull_meV_per_atom": 5, "magnetic_order": "antiferromagnetic", "kind_of_order_is_decided_in_this_method": false}, "notes_on_the_results": {"notes": ["The magnetic cell is twice as large as the crystal's primitive cell. That folds the bands, so the next band can be the same one, brought from another wavevector.", "The remaining notes are on the crystal's structure and ground state.", "The crystal's relaxation began in space group P6_3/mmc with 10 atoms in the primitive cell, and didn't keep that symmetry.", "The magnetic order is undecided, since the lowest states are too close to rank with confidence.", "The gap depends on the order: in r²SCAN+U+rVV10 and on the same k-points, another state, with a net moment of 2.0 μB per formula unit, has a gap that is 0.13 eV narrower."], "on_the_method": {"known_error": "We have no test on magnets or on bands as narrow as its electrons' and holes', whose masses depend strongly on the functional and the U, and whose real carriers often hop as small polarons."}}, "run_times": {"this_property": ["r²SCAN+U+rVV10 single point with band energies, 6 runs (20 atoms, 72 k-points, spin-polarised): from 42 s (bands at 1 k-point) to 10 min (bands at 320 k-points) on 16 vCPUs (Intel Xeon), summing to 25 min.", "BoltzTraP2, band interpolation and Boltzmann transport (20 atoms, 14 bands, 414 irreducible k-points): 7 s on 4 vCPUs (Intel Xeon).", "Together these used 6.6 vCPU-hours."]}}